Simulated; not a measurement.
{"step": "AlH(CH3)* → AlH* + CH3*", "face": "CoAl(110)", "about": "Part of a network of reactions for the thermal atomic layer deposition of CoAl on itself. The slab was cut from the crystal at rev-vdW-DF2's lattice (a = 2.839 Å), and is 6.2 Å thick, with its lowest 50% of atoms held and Al and Co outermost. It's the face that NiAl and RhAl have lowest in rev-vdW-DF2, and its surface energy is 5% above that of CoAl's own lowest, (210), at the middle of the film's range of chemical potentials. In rev-vdW-DF2's tests of this slab with Cl, CO and an adatom, a finer k-mesh than the energies' moved an energy of adsorption by up to 0.02 eV (0.8%), a wider cell (where the site was the same) by 0.006 eV (0.3%), and more held layers by 0.04 eV (1.9%), where the percentages are of those energies' mean size. The clean slab has no moment in rev-vdW-DF2, but r²SCAN+rVV10 has a magnetic state that is 41 meV an atom lower, which isn't used.", "method": "Plane-wave PAW DFT in our DFT code. rev-vdW-DF2 made the structures and vibrations, from starts that learned potentials proposed, and r²SCAN+rVV10, optB88-vdW and RPBE are single points on those structures. optB88-vdW is close kin to rev-vdW-DF2, so their agreement shows little, and RPBE has no dispersion, so it binds large fragments too weakly. A star marks what is adsorbed. Each fragment is alone in its cell on a clean face, where a film that grows is crowded and rough. Energies are electronic, with no zero-point energy unless they say so. The slab is Al32Co32, with its lowest 32 atoms held, in a cell of 0.91 nm² by 22.5 Å, with a dipole correction. Its k-mesh is 2×2 shifted for structures and 3×3 shifted for energies, which are extrapolated from a Gaussian smearing of 0.2 eV. Each energy had a search for lower electronic states. rev-vdW-DF2's also tested for a magnet, and the other methods have spin only where it found one. Wavenumbers are with the slab held still, so by the reduced mass the stretch of a bond to one of its atoms is too low, by up to about half where that atom is much the lighter. Reactants and products are each at their lowest found, and apart, from runs that aren't among those timed here. Atoms count as bonded within 1.22 times the sum of their covalent radii plus 0.1 Å, and hollows of different stacking aren't told apart.", "search": "The learned potential PET-MAD began 18 scans and 40 guesses with the bonds half made, and refined the lowest, which it also tried at 24 other places. Another learned potential climbed from 32 copies of the lowest tops. DFT tried 2 of the lowest paths, and a lower one may exist. Moves between sites and conformers are taken to be faster than the step. One calculator jumped between all these structures, which is the likely cause of any warning on its trajectory's energy.", "known_errors": ["Against 15 barriers of small molecules on Ru, Rh, Ir and NiAl, derived from measurements (three are those of functionals that match molecular beams, one of them RPBE), the mean absolute error was 0.41 eV (46% of the mean size) in rev-vdW-DF2, 0.50 (55%) in r²SCAN+rVV10, 0.35 (39%) in optB88-vdW and 0.16 (18%) in RPBE. On average rev-vdW-DF2 put the 7 from the gas 0.56 eV (77%) too low, the 5 splittings on the surface 0.29 eV (31%) too low and the 3 recombinations 0.28 eV (22%) too high. In rev-vdW-DF2, 29 differences between them of over 0.2 eV (0.87 on average) were 58% off, and 86% had the right sign. So rev-vdW-DF2 missed our pass mark (0.2 eV and 25%, with differences under 50% off and 85% right in sign). RPBE met it. Trends between faces are barely tested. No measured case had a halogen, a precursor or a large ligand, or was on Mo or a silicide.", "In all 26 whole reactions that were checked against tabulated enthalpies (of metal halides, carbonyls and RuO₄), all four methods put the way from the gaseous precursor to the film too far uphill, by a mean 1.6 to 1.9 eV a molecule (47% to 57% of the mean size). Their spread doesn't show this error, and how it's shared among the steps is unknown.", "A random 162 steps were searched again on PET-MAD alone, about three times as hard and from another seed. In rev-vdW-DF2 its top was over 0.1 eV lower (about 14% of a typical barrier) in 24, and that much higher in 11. Only 10 of the lower ones were converged saddles that lead to the products, and those were at most 0.5 eV lower.", "As a test of the program alone, VASP made r²SCAN+rVV10 single points on the same structures for 1099 steps of smaller fragments without spin. Its barriers differed from our DFT code's by a mean 0.004 eV (0.6% of their mean size), and by at most 0.03."], "outcome": "The top is a saddle that was converged on DFT's forces, with a negative curvature along its mode. DFT relaxations from its two sides gave the structures before and after it. Those could stop at 0.05 eV/Å, so either may be a shelf and no true minimum.", "top_above_the_reactants_eV": {"rev-vdW-DF2": 1.64, "r²SCAN+rVV10": 1.82, "optB88-vdW": 1.58, "RPBE": 1.82, "range": "0.24 eV, 14% of their mean size (0.24 eV without RPBE)"}, "reaction_energy_eV": {"rev-vdW-DF2": 0.65, "r²SCAN+rVV10": 0.67, "optB88-vdW": 0.7, "RPBE": 0.94, "range": "0.29 eV, 39% of their mean size (0.05 eV without RPBE)", "signs": "agree"}, "rates": {"about": "By transition-state theory, at kT/h over the highest in free energy of the top and the two sides, with no tunnelling, diffusion or count of equivalent paths. Where two fragments meet, a constant is per site, and is to be multiplied by both coverages. The adsorbate's atoms vibrate harmonically on a rigid slab, with imaginary modes and those under 50 cm⁻¹ raised to that, which understates the entropy of what is loosely bound.", "°C": [200, 300, 400], "forward": {"rev-vdW-DF2_zero_point_change_to_the_top_eV": -0.03, "rev-vdW-DF2_prefactor_over_the_top_at_300_°C_per_s": "1.6e+12", "log10_rate_constant_per_s": {"rev-vdW-DF2": [-4.9, -1.9, 0.2], "r²SCAN+rVV10": [-6.8, -3.5, -1.1], "optB88-vdW": [-4.3, -1.4, 0.6], "RPBE": [-6.9, -3.5, -1.2], "range": [2.6, 2.1, 1.8], "range_without_RPBE": [2.5, 2.1, 1.7]}}, "backward": {"rev-vdW-DF2_zero_point_change_to_the_top_eV": 0.01, "rev-vdW-DF2_prefactor_over_the_top_at_300_°C_per_s": "2.6e+13", "log10_rate_constant_per_s": {"rev-vdW-DF2": [2.8, 4.7, 6.0], "r²SCAN+rVV10": [1.1, 3.3, 4.8], "optB88-vdW": [3.9, 5.6, 6.8], "RPBE": [3.9, 5.6, 6.8], "range": [2.8, 2.3, 2.0], "range_without_RPBE": [2.8, 2.3, 2.0]}}}, "in_rev-vdW-DF2": {"apart": {"AlH(CH3)*": "Al to 2 Al and 2 Co; H to 1 Co", "AlH*": "Al to 2 Al and 2 Co", "CH3*": "C to 1 Al and 2 Co"}, "along_the_path": {"before": {"eV_against_the_top_on_the_structures_mesh": -0.63, "parting_Al1–C2_Å": 1.96, "bonded": "Al to 2 Al and 2 Co; H to 1 Al"}, "top": {"eV_against_the_top_on_the_structures_mesh": 0.0, "parting_Al1–C2_Å": 2.52, "bonded": "Al to 2 Al and 2 Co; C to 1 Al"}, "after": {"eV_against_the_top_on_the_structures_mesh": -0.93, "parting_Al1–C2_Å": 3.6, "bonded": "Al to 2 Al and 2 Co; C to 1 Al and 2 Co"}}, "at_the_top": {"bonds_to_the_slab_Å": {"Al1–Co(s)": [2.41, 2.41], "Al1–Al(s)": [2.58, 2.86], "C2–Al(s)": [2.14]}, "own_bonds_Å": {"Al1–C2": 2.52, "C2–H3": 1.11, "C2–H4": 1.11, "C2–H5": 1.1, "Al1–H6": 1.59}, "bader_charge_e": 0.24, "bader_charges_e": {"Al1": 1.67, "C2": -0.74, "H3": 0.01, "H4": -0.01, "H5": 0.01, "H6": -0.69}, "work_function_eV": {"clean": 5.0, "with_it": 4.92}, "d_band_centre_of_the_bonded_atoms_when_clean_eV": -0.72, "largest_move_of_a_slab_atom_Å": 0.13, "wavenumbers_cm-1": "165i 23 116 159 170 309 359 405 538 572 585 1191 1353 1372 1858 2836 2902 2953", "structure_Å": "Al1 0.00 0.00 1.78; C2 2.06 -1.41 2.16; H3 3.11 -1.08 2.26; H4 1.56 -0.96 3.05; H5 2.02 -2.50 2.34; H6 -0.35 0.24 3.31; Al(s) -1.79 1.26 -0.07; Al(s) 1.59 -1.13 0.09; Co(s) 0.69 1.22 -0.18; Co(s) -0.93 -1.06 -0.18"}}, "run_times": ["a search for a fragment's poses with the learned potential PET-MAD (70 atoms): 186 s on 16 vCPUs (AMD EPYC).", "a search for a step's saddles with the learned potential PET-MAD (70 atoms): 2,349 s on 16 vCPUs (AMD EPYC).", "rev-vdW-DF2 search for a saddle and its ends in our DFT code, with the learned potential PET-MAD choosing the steps, 2 runs (70 atoms): 87 to 586 s each on 16 vCPUs (AMD EPYC, Intel Xeon).", "rev-vdW-DF2 relaxation of a slab in our DFT code (64 atoms): 17 s on 16 vCPUs (AMD EPYC).", "rev-vdW-DF2 single point on a slab in our DFT code, with a search for lower electronic states, 3 runs (64 to 70 atoms): 11 to 410 s each on 16 vCPUs (AMD EPYC, Intel Xeon).", "r²SCAN+rVV10 single point on a slab in our DFT code, with a search for lower electronic states, 2 runs (64 to 70 atoms): 62 to 85 s each on 16 vCPUs (AMD EPYC).", "optB88-vdW single point on a slab in our DFT code, with a search for lower electronic states, 2 runs (64 to 70 atoms): 23 to 41 s each on 16 vCPUs (AMD EPYC).", "RPBE single point on a slab in our DFT code, with a search for lower electronic states, 2 runs (64 to 70 atoms): 15 to 29 s each on 16 vCPUs (AMD EPYC).", "searches for saddles and their ends with a learned potential, and not DFT (70 atoms): 28 s on one shared H100.", "rev-vdW-DF2 force constants of an adsorbate by finite differences in our DFT code (70 atoms): 424 s on 16 vCPUs (AMD EPYC)."]}